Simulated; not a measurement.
{"formula": "MgSn2O5", "space_group": "Cmcm", "property": "band gap under pressure", "method": {"name": "r²SCAN, from cells of slightly less and more volume with the shape and atoms relaxed, at 0 K", "program": "dft", "known_error": "In our tests of r²SCAN on nine mostly stiff crystals without moments, the gap's dE/d ln V was on average 1.0 eV from the measured one and its dE/dP 7 meV per GPa, though a soft crystal's error per GPa can be many times that."}, "notes": ["The slopes leave out spin–orbit coupling, which can change them.", "The remaining notes are on the crystal's structure and ground state.", "The gap in r²SCAN is typically 20 to 30% too narrow, by our tests."], "structure": {"cell": {"a": 3.941, "b": 10.319, "c": 10.214}, "sites": [["Mg", "4c", 0, 0.1877, 0.25], ["Sn", "8f", 0, 0.1356, 0.5666], ["O", "4c", 0, 0.7745, 0.25], ["O", "8f", 0, 0.0516, 0.1151], ["O", "8f", 0, 0.3059, 0.0642]], "relaxed_in": "r²SCAN", "starting_structure": "a calculated one from the Materials Project"}, "values": {"gap_slope_with_pressure_meV_per_GPa": 40.4, "gap_slope_with_log_volume_eV": -6.17, "least_direct_gap_slope_with_log_volume_eV": -6.6, "hydrostatic_bulk_modulus_GPa": 152}, "ground_state": {"method": "r²SCAN", "program": "dft", "energy_above_hull_meV_per_atom": 57, "band_gap_eV": 2.63, "band_gap_with_spin_orbit_eV": 2.63, "magnetic_order": "none"}, "notes_on_the_results": {"notes": ["With 2% less and more volume (steps of 0.02 in ln V), and the shape and atoms relaxed, the pressure changes by +3.18 and −2.92 GPa, which is a bulk modulus of 152 GPa. Each 1% of volume changes a by 0.32%, b by 0.30% and c by 0.38%.", "The r²SCAN gap changes by +123 meV when squeezed and by −123 meV when stretched, so dE/d ln V is −6.17 eV and dE/dP is 40.4 meV per GPa.", "The least direct gap changes by +132 meV when squeezed and by −132 meV when stretched, so its dE/d ln V is −6.60 eV and its dE/dP is 43.3 meV per GPa."]}, "run_times": {"this_property": ["r²SCAN relaxation in a fixed cell, 6 runs (16 atoms, 180 k-points): from 10 s (3 steps) to 16 s (5 steps) on 16 vCPUs (AMD EPYC), summing to 78 s.", "r²SCAN single point with band energies, 3 runs (16 atoms, 48 k-points, bands at 31 k-points): 13 to 16 s each on 4 vCPUs (AMD EPYC), summing to 44 s.", "Together these used 24 vCPU-minutes."]}}